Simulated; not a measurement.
{"formula": "RbK3Ru2O8", "space_group": "P-3m1", "property": "refractive index and optical absorption", "method": {"name": "r²SCAN by independent particles, moved to HSE06's gap, without excitons, local fields, phonons or spin–orbit coupling", "program": "dft", "known_error": "We have no test on magnets, and in our tests on 54 other crystals with direct gaps over 1.2 eV, it missed the refractive index measured below the gap by 3% on average."}, "notes": ["The onsets share the error of HSE06's gap. In our one test on a magnet of a 4d or 5d metal HSE06's gap was about 2 eV wider than the measured one, and in 44 magnetic insulators of 3d metals it missed by 0.7 eV on average.", "The remaining notes are on the crystal's structure and ground state.", "r²SCAN can choose the wrong magnetic order, or give one to a crystal that really has none."], "caution": "Some of these results are doubtful; see the notes after them.", "structure": {"cell": {"a": 6.15, "c": 8.33}, "sites": [["Rb", "1a", 0, 0, 0], ["K", "1b", 0, 0, 0.5], ["K", "2d", "1/3", "2/3", 0.1804], ["Ru", "2d", "1/3", "2/3", 0.6891], ["O", "2d", "1/3", "2/3", 0.4795], ["O", "6i", 0.1793, 0.8207, 0.7707]], "relaxed_in": "r²SCAN", "starting_structure": "a calculated one from the Alexandria database"}, "values": {"refractive_index_at_long_wavelengths": 1.82, "electronic_permittivity": 3.33, "refractive_index_at_589_nm": 1.9, "refractive_index_at_589_nm_by_polarisation": {"across c": 1.89, "along c": 1.92}, "birefringence_at_long_wavelengths": 0.054, "birefringence_at_589_nm": 0.053, "abbe_number": null, "onset_of_direct_absorption_at_1_per_μm_eV": 2.67, "onset_above_band_gap_eV": 0.09, "onset_of_direct_absorption_at_10_per_μm_eV": 2.83, "direct_absorption_at_589_nm_per_μm": 0, "efficiency_of_an_ideal_solar_cell_0.5_μm_thick_by_direct_absorption_percent": 6.4}, "ground_state": {"method": "r²SCAN", "program": "dft", "energy_above_hull_meV_per_atom": 67, "magnetic_order": "antiferromagnetic"}, "notes_on_the_results": {"notes": ["Every transition is moved up by 1.32 eV, which makes the least direct gap 2.63 eV, as in HSE06. The band gap in HSE06 is 2.58 eV, and without phonons nothing is absorbed between the two.", "The transition across r²SCAN's least direct gap is forbidden or nearly so: its Kane energy 2|p|²/m is under 0.01 eV. The first transition at that point whose mean Kane energy is 1 eV or more lies 2.28 eV higher.", "The polarisations' onsets lie close together: their spread, from where one reaches 1 per μm to where all do, is 0.08 eV.", "Up to 10 eV, the mean ε₂, smoothed by 0.1 eV, has 6 peaks, of which the lowest in energy and the most prominent are 0.72 at 2.8 eV, 5.5 at 5.0 eV, 5.0 at 6.5 eV and 4.5 at 7.3 eV.", "The mean index rises by 0.0972 from 656 to 486 nm, for an Abbe number of 9.3, which doesn't count, since the crystal absorbs at or near those wavelengths.", "Sunlight (AM1.5G) offers 5.3 mA/cm² above the band gap of 2.58 eV, of which a film 500 nm thick on a mirror, with no reflection at its front, absorbs 3.1 by direct transitions. With only the radiative loss of a perfect absorber with that gap, a film's efficiency would be 6.4%. That is as uncertain as the absorption near the edge.", "The shift exceeds the gap that it corrects, so the strength of the absorption near the edge is uncertain. Where that absorption is strong, the index is uncertain too, even at long wavelengths. In a magnet one shift for all transitions is crude, and those within an ion's own shell, which colour many such crystals, are missing.", "The order of its spins splits polarisations that the given structure makes alike, so the spread of the onsets is unsure, and the birefringence may owe something to that order.", "The remaining notes are on the crystal's structure and ground state.", "Without a U, the gap in r²SCAN of a compound with moments on an open d shell can be several times too narrow.", "The ground state leaves out spin–orbit coupling, which is strong on Ru, and can change or remove the moments, and with them the order and any gap."]}, "run_times": {"this_property": ["HSE06 single point with band energies (28 atoms, 16 k-points, bands at 6 k-points, spin-polarised): 2.5 min on 16 vCPUs (Intel Xeon).", "r²SCAN single point with independent-particle optics (28 atoms, 72 k-points, 242 bands, k·p interpolation between the k-points, spin-polarised): 45 s on 16 vCPUs (AMD EPYC).", "r²SCAN single point with independent-particle optics (28 atoms, 72 k-points, 1 k-point for the optics, 59 empty bands, spin-polarised): 20 s on 16 vCPUs (AMD EPYC).", "Together these used 58 vCPU-minutes."]}}